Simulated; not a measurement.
{"formula": "Nb2Ru", "space_group": "P-3m1", "property": "surface energy and work function", "of": {"face": "(1 1 -2 0)", "termination": "Nb2Ru, with Nb2Ru at 2.26 Å beneath it as cut"}, "method": {"name": "r²SCAN on a slab", "program": "dft", "known_error": "In our r²SCAN tests, work functions were 0.2 eV too low on average and up to 0.7 (37 faces of 16 crystals), and five elements' mean surface energies within 21% of measurement; compounds' are untested."}, "notes": ["The surface stress is rough: in our test on one face of a metal, it went from 0.8 to 1.9 N/m with the mesh and the thickness.", "The cut breaks 27.7 Nb–Ru (2.76 to 3.21 Å), 23.1 Nb–Nb (2.77 to 3.20 Å) and 4.6 Ru–Ru (3.17 Å) bonds per nm², for the two new faces together.", "The slab is bare and stoichiometric. A learned potential (PET-OMat) chose its cut and starting positions, from which r²SCAN relaxed it. A reconstruction may have been missed, and no other thickness was tried."], "values": {"surface_energy_J_per_m2": 2.54, "work_function_eV": 4.39, "tensile_surface_stress_averaged_over_directions_N_per_m": 3.1, "outer_atoms_move_out_from_slab_middle_A": {"Nb": 0.0, "Ru": -0.21}}, "structure": {"cell": {"a": 4.529, "c": 5.524}, "sites": [["Nb", "1a", 0, 0, 0], ["Nb", "1b", 0, 0, 0.5], ["Nb", "2d", "1/3", "2/3", 0.1674], ["Ru", "2d", "1/3", "2/3", 0.6627]], "relaxed_in": "r²SCAN", "starting_structure": "a calculated one from the Open Quantum Materials Database", "slab": {"atoms": 30, "thickness_A": 11.3, "surface_cell": {"a": 5.52, "b": 7.84, "gamma": 90.0}}}, "ground_state": {"method": "r²SCAN", "program": "dft", "energy_above_hull_meV_per_atom": 0, "magnetic_order": "none"}, "run_times": {"this_property": ["The learned potential PET-OMat, first guess at the structure, which DFT may not use (6 atoms): 11 s on 4 vCPUs (AMD EPYC).", "The learned potential PET-OMat, screening and relaxations of candidate slabs, 4 runs (at most 112 atoms): from 18 s (1 face) to 2.3 min (14 faces) on 16 vCPUs, summing to 3.7 min.", "r²SCAN relaxation in a fixed cell, 3 runs (cell with vacuum, 6 steps): from 19 s (18 atoms, 64 k-points) to 55 s (24 atoms, 56 k-points) on 16 vCPUs, summing to 1.7 min.", "r²SCAN single point, 3 runs (cell with vacuum): from 16 s (18 atoms, 144 k-points) to 55 s (24 atoms, 120 k-points) on 16 vCPUs (Intel Xeon), summing to 2.0 min.", "r²SCAN single point, 3 runs (6 atoms): from 21 s (12×12×12 k-mesh) to 1.8 min (2,040 k-points) on 4 vCPUs (Intel Xeon), summing to 3.6 min.", "Together these used 2.2 vCPU-hours.", "These runs were for 3 cuts of its faces together."]}}